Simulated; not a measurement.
{"formula": "C17H11N3O3", "space_group": "P2_1", "property": "band gap", "method": {"name": "HSE06, without phonons or spin–orbit coupling, but for the values that name the coupling", "program": "dft", "known_error": ""}, "notes": ["Coordinates of k are in the reciprocal axes of the conventional cell."], "values": {"band_gap_eV": 2.69, "gap_type": "indirect", "valence_top_at": "Γ", "conduction_bottom_at": "zone-boundary point k = (0.5, 0.5, 0)", "least_direct_gap_eV": 2.73, "least_direct_gap_at": "Γ", "band_gap_with_spin_orbit_eV": 2.69}, "structure": {"cell": {"a": 3.814, "b": 14.672, "c": 11.284, "beta": 95.02}, "sites": [["C", "2a", -0.0058, 0, 0.3965], ["C", "2a", 0.0397, 0.3152, 0.0945], ["C", "2a", 0.0511, 0.496, 0.482], ["C", "2a", 0.0564, 0.0666, 0.5945], ["C", "2a", 0.1474, 0.0755, 0.3504], ["C", "2a", 0.1741, 0.4063, 0.0665], ["C", "2a", 0.1786, 0.4887, 0.1295], ["C", "2a", 0.2186, 0.1453, 0.549], ["C", "2a", 0.2575, 0.307, 0.9069], ["C", "2a", 0.2676, 0.1479, 0.4252], ["C", "2a", 0.2938, 0.4023, 0.9544], ["C", "2a", 0.3057, 0.5661, 0.0746], ["C", "2a", 0.4195, 0.4786, 0.9], ["C", "2a", 0.4215, 0.5612, 0.9613], ["C", "2a", 0.4474, 0.7923, 0.543], ["C", "2a", 0.4407, 0.2236, 0.3808], ["C", "2a", 0.4825, 0.2854, 0.5768], ["H", "2a", 0.0929, 0.4437, 0.6611], ["H", "2a", 0.1347, 0.2552, 0.749], ["H", "2a", 0.1789, 0.4381, 0.4449], ["H", "2a", 0.1745, 0.0816, 0.2558], ["H", "2a", 0.317, 0.6295, 0.1238], ["H", "2a", 0.3096, 0.8507, 0.5747], ["H", "2a", 0.4377, 0.8397, 0.361], ["H", "2a", 0.5111, 0.2741, 0.8984], ["H", "2a", 0.5163, 0.4738, 0.8128], ["H", "2a", 0.5184, 0.6227, 0.922], ["H", "2a", 0.4883, 0.2265, 0.2878], ["O", "2a", 0.0435, 0.3022, 0.8026], ["O", "2a", 0.1054, 0.7884, 0.8214], ["O", "2a", 0.0971, 0.2584, 0.0024], ["N", "2a", 0.0008, 0.566, 0.2844], ["N", "2a", 0.0801, 0.4886, 0.2461], ["N", "2a", 0.3227, 0.2153, 0.6224]], "relaxed_in": "r²SCAN+rVV10", "starting_structure": "a measured one from the Crystallography Open Database"}, "ground_state": {"method": "r²SCAN+rVV10", "program": "dft", "energy_above_hull_meV_per_atom": 279, "band_gap_eV": 1.76, "magnetic_order": "none"}, "notes_on_the_results": {"notes": ["Spin–orbit coupling doesn't change the gap in r²SCAN on this structure, and so is taken not to change HSE06's.", "The remaining notes are on the crystal's structure and ground state.", "Its volume ends 6% smaller than in the measured structure from which it began. The calculation leaves out thermal and zero-point expansion."]}, "run_times": {"this_property": ["HSE06 single point with band energies (68 atoms, 20 k-points, bands at 6 k-points): 46 s on 32 vCPUs (Intel Xeon).", "r²SCAN single point, 2 runs (68 atoms): 17 s (16 k-points) and 42 s (64 k-points) on 16 vCPUs.", "r²SCAN single point with band energies, 2 runs (68 atoms, 16 k-points): 14 s (bands at 15 k-points) and 36 s (bands at 54 k-points) on 16 vCPUs (AMD EPYC).", "r²SCAN+SOC single point with band energies (68 atoms, 16 k-points, with a search for the band edges over many further k-points): 2.7 min on 16 vCPUs (AMD EPYC).", "Together these used 97 vCPU-minutes.", "Of these, the runs added for a study of the band edges with spin–orbit coupling (methods run: r²SCAN, r²SCAN+SOC) used 73 vCPU-minutes.", "A calculation may also rest on runs that weren't added for it."]}}